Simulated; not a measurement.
{"material": "amorphous B₀.₉Si₀.₁O₁.₅₅ on GaN", "family": "amorphous insulators on GaN and silicon carbide", "design": {"channel": "GaN", "host": "B", "guest": "Si", "share": 0.1, "nitrogen": 0}, "what": "one periodic stack of amorphous B₀.₉Si₀.₁O₁.₅₅ and GaN(0001), with two interfaces", "formula": "Ga120B48H18N120O91Si5", "method": "Quenched from the melt with the learned potential PET-MAD, and partly relaxed in r²SCAN with the channel's inner planes held. The barriers use this stack's line-up, HSE06 edges for the channel, and dielectric-dependent PBE0 edges for the vibrating glass. The channel is two mirrored halves, whose backs are capped with hydrogen and face each other across a gap.", "check_against_measurements": {"summary": "Barriers for holes were compared with 18 photoemission values from three groups, mostly of simple oxides on GaN. A change of insulator within one group's values was 0.63 eV off, against 1.03 eV for predicting no change, but among the metal oxides alone it was hardly better than predicting no change. Barriers for electrons failed the same check (1.6 eV off, no better than no change), and oxynitrides, the interface's own dipole and the other properties are unchecked.", "properties": {"barrier for holes": {"bar": "missed, with an error in a change of 0.63 eV, where 0.5 was allowed and predicting no change gives 1.03", "least_change_taken_as_resolved": "0.65 eV"}}, "failed": {"barrier for electrons": "an error in a change of 1.63 eV, against a bar of 0.50 and 1.60 for predicting no change"}}, "known_limit": "Against 12 measured cases on GaN and SiC, ten of this method's conduction edges were within about 0.8 eV, as often high as low. MgO's was about 3 eV too low, and that of an oxide of Al and Ti 1.5 eV too high. So a change in the barrier for electrons between insulators was no better than predicting none.", "caveats": ["By our own rule, a cell is partly crystallised if its cations' strongest Bragg peak is over half a perfect crystal's. Glassy ones have 0.15 to 0.4 of it, and some lie between.", "The hybrid's gaps of these glasses can miss those of real films by about 2 eV either way. Silica's is 9.9 eV against a measured 8.9 (Afanas'ev and Stesmans, 2000), and MgO's barriers on GaN are 2.3 eV for holes and 0.1 for electrons, against a measured 1.2 and 2.8 (Supardan and colleagues, 2019)."], "quench_ps": 13.8, "partly_crystallised": false, "strongest_bragg_peak_of_the_cations": 0.188, "barriers_ev": {"electrons": 4.509, "holes": 2.988}, "r2scan_gap_at_one_k_point_ev": 2.037, "largest_force_left_ev_angstrom": 0.07, "structure_from_learned_potential": {"lattice_angstrom": [[9.567, 5.524, 0.0], [-9.567, 5.524, 0.0], [0.0, 0.0, 48.162]], "sites_fractional": [["Ga", 0.0017, 0.5094, 0.5823], ["Ga", 0.1762, 0.8352, 0.5828], ["Ga", 0.0014, 0.0037, 0.5818], ["Ga", 0.1645, 0.3269, 0.5849], ["Ga", 0.3317, 0.6639, 0.583], ["Ga", 0.3344, 0.1648, 0.5822], ["Ga", 0.4994, 0.5003, 0.5748], ["Ga", 0.668, 0.8316, 0.5793], ["Ga", 0.5033, 0.0006, 0.5819], ["Ga", 0.6677, 0.3421, 0.5827], ["Ga", 0.8402, 0.6626, 0.5849], ["Ga", 0.8302, 0.1642, 0.5833], ["N", 0.1705, 0.668, 0.5682], ["N", 0.3393, 0.003, 0.5682], ["N", 0.1704, 0.1667, 0.5684], ["N", 0.3295, 0.4955, 0.5693], ["N", 0.4987, 0.8313, 0.5692], ["N", 0.4988, 0.3329, 0.5684], ["N", 0.671, 0.6643, 0.568], ["N", 0.8334, 0.0012, 0.568], ["N", 0.6661, 0.1725, 0.5702], ["N", 0.8324, 0.4999, 0.5678], ["N", 0.0029, 0.8327, 0.5717], ["N", 0.9994, 0.3359, 0.5719], ["Ga", 0.167, 0.667, 0.5284], ["Ga", 0.3339, 0.0003, 0.5283], ["Ga", 0.1676, 0.167, 0.5286], ["Ga", 0.3305, 0.4991, 0.5282], ["Ga", 0.4988, 0.8329, 0.5285], ["Ga", 0.4998, 0.3312, 0.5278], ["Ga", 0.6692, 0.6675, 0.5276], ["Ga", 0.8342, 0.0011, 0.5281], ["Ga", 0.6667, 0.1677, 0.5291], ["Ga", 0.8332, 0.5003, 0.5283], ["Ga", 0.0004, 0.8328, 0.5297], ["Ga", 1.0, 0.3339, 0.5298], ["N", 0.0, 0.5, 0.5154], ["N", 0.1667, 0.8333, 0.5154], ["N", 0.0, 0.0, 0.5154], ["N", 0.1667, 0.3333, 0.5154], ["N", 0.3333, 0.6667, 0.5154], ["N", 0.3333, 0.1667, 0.5154], ["N", 0.5, 0.5, 0.5154], ["N", 0.6667, 0.8333, 0.5154], ["N", 0.5, 0.0, 0.5154], ["N", 0.6667, 0.3333, 0.5154], ["N", 0.8333, 0.6667, 0.5154], ["N", 0.8333, 0.1667, 0.5154], ["Ga", 0.0, 0.5, 0.4747], ["Ga", 0.1667, 0.8333, 0.4747], ["Ga", 0.0, 0.0, 0.4747], ["Ga", 0.1667, 0.3333, 0.4747], ["Ga", 0.3333, 0.6667, 0.4747], ["Ga", 0.3333, 0.1667, 0.4747], ["Ga", 0.5, 0.5, 0.4747], ["Ga", 0.6667, 0.8333, 0.4747], ["Ga", 0.5, 0.0, 0.4747], ["Ga", 0.6667, 0.3333, 0.4747], ["Ga", 0.8333, 0.6667, 0.4747], ["Ga", 0.8333, 0.1667, 0.4747], ["N", 0.1667, 0.6667, 0.4614], ["N", 0.3333, 1.0, 0.4614], ["N", 0.1667, 0.1667, 0.4614], ["N", 0.3333, 0.5, 0.4614], ["N", 0.5, 0.8333, 0.4614], ["N", 0.5, 0.3333, 0.4614], ["N", 0.6667, 0.6667, 0.4614], ["N", 0.8333, 1.0, 0.4614], ["N", 0.6667, 0.1667, 0.4614], ["N", 0.8333, 0.5, 0.4614], ["N", 0.0, 0.8333, 0.4614], ["N", 1.0, 0.3333, 0.4614], ["Ga", 0.1667, 0.6667, 0.4208], ["Ga", 0.3333, 1.0, 0.4208], ["Ga", 0.1667, 0.1667, 0.4208], ["Ga", 0.3333, 0.5, 0.4208], ["Ga", 0.5, 0.8333, 0.4208], ["Ga", 0.5, 0.3333, 0.4208], ["Ga", 0.6667, 0.6667, 0.4208], ["Ga", 0.8333, 1.0, 0.4208], ["Ga", 0.6667, 0.1667, 0.4208], ["Ga", 0.8333, 0.5, 0.4208], ["Ga", 0.0, 0.8333, 0.4208], ["Ga", 1.0, 0.3333, 0.4208], ["N", 0.0, 0.5, 0.4075], ["N", 0.1667, 0.8333, 0.4075], ["N", 0.0, 0.0, 0.4075], ["N", 0.1667, 0.3333, 0.4075], ["N", 0.3333, 0.6667, 0.4075], ["N", 0.3333, 0.1667, 0.4075], ["N", 0.5, 0.5, 0.4075], ["N", 0.6667, 0.8333, 0.4075], ["N", 0.5, 0.0, 0.4075], ["N", 0.6667, 0.3333, 0.4075], ["N", 0.8333, 0.6667, 0.4075], ["N", 0.8333, 0.1667, 0.4075], ["Ga", 0.0, 0.5, 0.3669], ["Ga", 0.1667, 0.8333, 0.3669], ["Ga", 0.0, 0.0, 0.3669], ["Ga", 0.1667, 0.3333, 0.3669], ["Ga", 0.3333, 0.6667, 0.3669], ["Ga", 0.3333, 0.1667, 0.3669], ["Ga", 0.5, 0.5, 0.3669], ["Ga", 0.6667, 0.8333, 0.3669], ["Ga", 0.5, 0.0, 0.3669], ["Ga", 0.6667, 0.3333, 0.3669], ["Ga", 0.8333, 0.6667, 0.3669], ["Ga", 0.8333, 0.1667, 0.3669], ["N", 0.1667, 0.6667, 0.3536], ["N", 0.3333, 1.0, 0.3536], ["N", 0.1667, 0.1667, 0.3536], ["N", 0.3333, 0.5, 0.3536], ["N", 0.5, 0.8333, 0.3536], ["N", 0.5, 0.3333, 0.3536], ["N", 0.6667, 0.6667, 0.3536], ["N", 0.8333, 1.0, 0.3536], ["N", 0.6667, 0.1667, 0.3536], ["N", 0.8333, 0.5, 0.3536], ["N", 0.0, 0.8333, 0.3536], ["N", 1.0, 0.3333, 0.3536], ["H", 0.3333, 1.0, 0.3324], ["H", 0.1667, 0.1667, 0.3324], ["H", 0.3333, 0.5, 0.3324], ["H", 0.5, 0.8333, 0.3324], ["H", 0.6667, 0.6667, 0.3324], ["H", 0.6667, 0.1667, 0.3324], ["H", 0.8333, 0.5, 0.3324], ["H", 0.0, 0.8333, 0.3324], ["H", 1.0, 0.3333, 0.3324], ["Ga", 0.0039, 0.492, 0.9985], ["Ga", 0.1548, 0.8222, 0.9992], ["Ga", 0.0007, 0.9988, 0.0011], ["Ga", 0.1625, 0.325, 0.0015], ["Ga", 0.3328, 0.6691, 0.9996], ["Ga", 0.333, 0.1628, 0.0007], ["Ga", 0.4942, 0.4972, 0.0008], ["Ga", 0.6648, 0.8295, 0.9987], ["Ga", 0.4911, 0.9911, 0.9994], ["Ga", 0.6633, 0.3319, 0.0021], ["Ga", 0.8296, 0.6593, 0.001], ["Ga", 0.8276, 0.1611, 0.9995], ["N", 0.1626, 0.661, 0.0132], ["N", 0.3228, 0.9908, 0.0125], ["N", 0.1691, 0.1648, 0.0145], ["N", 0.327, 0.4974, 0.0125], ["N", 0.5022, 0.8312, 0.0142], ["N", 0.4985, 0.3317, 0.0152], ["N", 0.6641, 0.661, 0.0129], ["N", 0.8314, 0.9967, 0.0127], ["N", 0.6599, 0.1621, 0.0122], ["N", 0.8366, 0.4948, 0.0127], ["N", 0.992, 0.8281, 0.0136], ["N", 0.9965, 0.3257, 0.0141], ["Ga", 0.1663, 0.6658, 0.0535], ["Ga", 0.3318, 0.9985, 0.0534], ["Ga", 0.1675, 0.1668, 0.0545], ["Ga", 0.3324, 0.5002, 0.0536], ["Ga", 0.5008, 0.8331, 0.0538], ["Ga", 0.4996, 0.3332, 0.0547], ["Ga", 0.6664, 0.6664, 0.0537], ["Ga", 0.8328, 0.9994, 0.0534], ["Ga", 0.6657, 0.1654, 0.0535], ["Ga", 0.8347, 0.4994, 0.0537], ["Ga", 0.9995, 0.8329, 0.054], ["Ga", 0.9995, 0.3326, 0.054], ["N", 0.0, 0.5, 0.0672], ["N", 0.1667, 0.8333, 0.0672], ["N", 0.0, 0.0, 0.0672], ["N", 0.1667, 0.3333, 0.0672], ["N", 0.3333, 0.6667, 0.0672], ["N", 0.3333, 0.1667, 0.0672], ["N", 0.5, 0.5, 0.0672], ["N", 0.6667, 0.8333, 0.0672], ["N", 0.5, 0.0, 0.0672], ["N", 0.6667, 0.3333, 0.0672], ["N", 0.8333, 0.6667, 0.0672], ["N", 0.8333, 0.1667, 0.0672], ["Ga", 0.0, 0.5, 0.1079], ["Ga", 0.1667, 0.8333, 0.1079], ["Ga", 0.0, 0.0, 0.1079], ["Ga", 0.1667, 0.3333, 0.1079], ["Ga", 0.3333, 0.6667, 0.1079], ["Ga", 0.3333, 0.1667, 0.1079], ["Ga", 0.5, 0.5, 0.1079], ["Ga", 0.6667, 0.8333, 0.1079], ["Ga", 0.5, 0.0, 0.1079], ["Ga", 0.6667, 0.3333, 0.1079], ["Ga", 0.8333, 0.6667, 0.1079], ["Ga", 0.8333, 0.1667, 0.1079], ["N", 0.1667, 0.6667, 0.1211], ["N", 0.3333, 1.0, 0.1211], ["N", 0.1667, 0.1667, 0.1211], ["N", 0.3333, 0.5, 0.1211], ["N", 0.5, 0.8333, 0.1211], ["N", 0.5, 0.3333, 0.1211], ["N", 0.6667, 0.6667, 0.1211], ["N", 0.8333, 1.0, 0.1211], ["N", 0.6667, 0.1667, 0.1211], ["N", 0.8333, 0.5, 0.1211], ["N", 0.0, 0.8333, 0.1211], ["N", 1.0, 0.3333, 0.1211], ["Ga", 0.1667, 0.6667, 0.1618], ["Ga", 0.3333, 1.0, 0.1618], ["Ga", 0.1667, 0.1667, 0.1618], ["Ga", 0.3333, 0.5, 0.1618], ["Ga", 0.5, 0.8333, 0.1618], ["Ga", 0.5, 0.3333, 0.1618], ["Ga", 0.6667, 0.6667, 0.1618], ["Ga", 0.8333, 1.0, 0.1618], ["Ga", 0.6667, 0.1667, 0.1618], ["Ga", 0.8333, 0.5, 0.1618], ["Ga", 0.0, 0.8333, 0.1618], ["Ga", 1.0, 0.3333, 0.1618], ["N", 0.0, 0.5, 0.1751], ["N", 0.1667, 0.8333, 0.1751], ["N", 0.0, 0.0, 0.1751], ["N", 0.1667, 0.3333, 0.1751], ["N", 0.3333, 0.6667, 0.1751], ["N", 0.3333, 0.1667, 0.1751], ["N", 0.5, 0.5, 0.1751], ["N", 0.6667, 0.8333, 0.1751], ["N", 0.5, 0.0, 0.1751], ["N", 0.6667, 0.3333, 0.1751], ["N", 0.8333, 0.6667, 0.1751], ["N", 0.8333, 0.1667, 0.1751], ["Ga", 0.0, 0.5, 0.2157], ["Ga", 0.1667, 0.8333, 0.2157], ["Ga", 0.0, 0.0, 0.2157], ["Ga", 0.1667, 0.3333, 0.2157], ["Ga", 0.3333, 0.6667, 0.2157], ["Ga", 0.3333, 0.1667, 0.2157], ["Ga", 0.5, 0.5, 0.2157], ["Ga", 0.6667, 0.8333, 0.2157], ["Ga", 0.5, 0.0, 0.2157], ["Ga", 0.6667, 0.3333, 0.2157], ["Ga", 0.8333, 0.6667, 0.2157], ["Ga", 0.8333, 0.1667, 0.2157], ["N", 0.1667, 0.6667, 0.229], ["N", 0.3333, 1.0, 0.229], ["N", 0.1667, 0.1667, 0.229], ["N", 0.3333, 0.5, 0.229], ["N", 0.5, 0.8333, 0.229], ["N", 0.5, 0.3333, 0.229], ["N", 0.6667, 0.6667, 0.229], ["N", 0.8333, 1.0, 0.229], ["N", 0.6667, 0.1667, 0.229], ["N", 0.8333, 0.5, 0.229], ["N", 0.0, 0.8333, 0.229], ["N", 1.0, 0.3333, 0.229], ["H", 0.3333, 1.0, 0.2502], ["H", 0.1667, 0.1667, 0.2502], ["H", 0.3333, 0.5, 0.2502], ["H", 0.5, 0.8333, 0.2502], ["H", 0.6667, 0.6667, 0.2502], ["H", 0.6667, 0.1667, 0.2502], ["H", 0.8333, 0.5, 0.2502], ["H", 0.0, 0.8333, 0.2502], ["H", 1.0, 0.3333, 0.2502], ["B", 0.4835, 0.3389, 0.9614], ["O", 0.6349, 0.3746, 0.963], ["O", 0.022, 0.4201, 0.8475], ["O", 0.2591, 0.8621, 0.6169], ["Si", 0.4316, 0.019, 0.781], ["B", 0.2597, 0.6584, 0.6412], ["O", 0.6896, 0.479, 0.9198], ["O", 0.2098, 0.8977, 0.8639], ["B", 0.055, 0.4031, 0.7094], ["O", 0.5798, 0.5416, 0.8843], ["B", 0.6842, 0.0978, 0.7618], ["O", 0.2365, 0.5318, 0.8737], ["B", 0.0988, 0.4953, 0.8698], ["O", 0.5959, 0.0454, 0.8525], ["O", 0.4691, 0.6646, 0.7492], ["O", 0.9996, 0.2834, 0.9158], ["O", 0.0626, 0.529, 0.7132], ["O", 0.3093, 0.6779, 0.7187], ["O", 0.305, 0.1223, 0.7355], ["O", 0.7578, 0.492, 0.8733], ["B", 0.082, 0.1029, 0.8592], ["B", 0.0915, 0.1378, 0.9499], ["B", 0.6929, 0.6011, 0.8068], ["B", 0.2515, 0.8129, 0.8764], ["Si", 0.9491, 0.0044, 0.7669], ["O", 0.0223, 0.7562, 0.748], ["O", 0.7525, 0.6554, 0.6222], ["O", 0.8309, 0.6105, 0.9602], ["O", 0.6686, 0.5183, 0.8299], ["O", 0.6444, 0.7876, 0.7159], ["O", 0.8409, 0.18, 0.9616], ["O", 0.6857, 0.8076, 0.962], ["O", 0.5466, 0.9971, 0.7637], ["O", 0.8508, 0.8962, 0.743], ["O", 0.9797, 0.6026, 0.613], ["B", 0.7571, 0.9205, 0.6713], ["O", 0.0057, 0.0354, 0.8359], ["O", 0.3526, 0.704, 0.963], ["B", 0.8808, 0.0046, 0.824], ["O", 0.97, 0.6377, 0.9224], ["B", 0.5138, 0.4375, 0.7418], ["O", 0.1468, 0.3954, 0.6918], ["O", 0.1523, 0.2816, 0.6214], ["O", 0.0676, 0.7696, 0.8028], ["O", 0.8646, 0.9926, 0.7957], ["O", 0.1168, 0.1388, 0.6602], ["B", 0.2771, 0.0387, 0.8597], ["O", 0.4311, 0.2714, 0.6641], ["O", 0.9459, 0.2912, 0.7216], ["O", 0.8347, 0.9701, 0.6956], ["O", 0.3536, 0.5262, 0.7979], ["B", 0.0482, 0.4546, 0.8202], ["O", 0.5863, 0.5598, 0.7276], ["O", 0.352, 0.4337, 0.6713], ["O", 0.1105, 0.2681, 0.9622], ["O", 0.7926, 0.1947, 0.8262], ["O", 0.7435, 0.2124, 0.779], ["B", 0.048, 0.1998, 0.9044], ["O", 0.4719, 0.4543, 0.9631], ["O", 0.5487, 0.5018, 0.6444], ["Si", 0.3793, 0.9172, 0.64], ["O", 0.0402, 0.8931, 0.6619], ["B", 0.7783, 0.5416, 0.8468], ["O", 0.5365, 0.9869, 0.6227], ["O", 0.0364, 0.1711, 0.8767], ["O", 0.3691, 0.1704, 0.6191], ["B", 0.7213, 0.7617, 0.6331], ["O", 0.277, 0.9042, 0.7711], ["B", 0.3522, 0.6624, 0.8738], ["B", 0.5641, 0.6484, 0.8947], ["B", 0.4415, 0.398, 0.6599], ["O", 0.1219, 0.593, 0.6495], ["O", 0.5919, 0.5996, 0.7914], ["B", 0.5673, 0.6711, 0.7308], ["O", 0.4524, 0.0073, 0.8136], ["O", 0.6893, 0.9833, 0.6597], ["O", 0.2654, 0.283, 0.7103], ["B", 0.0189, 0.6174, 0.6405], ["B", 0.7207, 0.4931, 0.9464], ["O", 0.8284, 0.6938, 0.7993], ["B", 0.3431, 0.6551, 0.7444], ["B", 0.2597, 0.5669, 0.7914], ["O", 0.4603, 0.1734, 0.773], ["O", 0.3853, 0.2048, 0.9637], ["O", 0.7677, 0.9813, 0.8402], ["O", 0.5271, 0.3271, 0.7345], ["B", 0.6575, 0.5108, 0.6294], ["O", 0.0037, 0.0288, 0.6186], ["O", 0.4658, 0.9575, 0.9628], ["O", 0.1005, 0.1381, 0.9216], ["Si", 0.9846, 0.3039, 0.9492], ["B", 0.7153, 0.0699, 0.8394], ["B", 0.6756, 0.506, 0.8925], ["O", 0.7875, 0.1262, 0.62], ["O", 0.4176, 0.1067, 0.8543], ["B", 0.908, 0.1832, 0.7389], ["B", 0.2391, 0.1509, 0.7147], ["B", 0.8274, 0.2626, 0.8017], ["O", 0.3937, 0.0471, 0.6579], ["O", 0.1952, 0.7619, 0.9022], ["B", 0.0691, 0.6438, 0.9048], ["O", 0.6716, 0.408, 0.6186], ["O", 0.6473, 0.7194, 0.9167], ["B", 0.9764, 0.765, 0.6745], ["B", 0.9379, 0.6953, 0.8132], ["O", 0.0823, 0.7611, 0.9642], ["O", 0.665, 0.8168, 0.6167], ["O", 0.1614, 0.7711, 0.7095], ["O", 0.7654, 0.0887, 0.7417], ["B", 0.4456, 0.8338, 0.9526], ["O", 0.3025, 0.6139, 0.6193], ["Si", 0.1133, 0.8549, 0.7735], ["O", 0.5298, 0.8365, 0.9312], ["O", 0.1746, 0.5612, 0.8123], ["B", 0.1787, 0.659, 0.713], ["O", 0.142, 0.0358, 0.7009], ["O", 0.0792, 0.9826, 0.7744], ["O", 0.4239, 0.419, 0.7635], ["O", 0.2496, 0.6157, 0.7659], ["O", 0.2089, 0.1124, 0.8628], ["O", 0.4787, 0.685, 0.8813], ["O", 0.756, 0.8046, 0.6597], ["B", 0.248, 0.3609, 0.6902], ["B", 0.6774, 0.0285, 0.6338], ["O", 0.0181, 0.4541, 0.9609], ["B", 0.398, 0.1639, 0.646], ["O", 0.9396, 0.7505, 0.7023], ["B", 0.4883, 0.0528, 0.8403], ["B", 0.4554, 0.5192, 0.7833], ["B", 0.4292, 0.2077, 0.748], ["O", 0.0532, 0.0235, 0.9646], ["B", 0.0949, 0.022, 0.6742], ["B", 0.0391, 0.7601, 0.72], ["B", 0.9744, 0.68, 0.9486], ["B", 0.6203, 0.7906, 0.9372], ["O", 0.0012, 0.16, 0.7536], ["O", 0.9497, 0.3869, 0.7998], ["O", 0.9468, 0.6492, 0.6594], ["O", 0.9135, 0.6206, 0.8375], ["O", 0.3531, 0.7787, 0.6562], ["O", 0.3386, 0.775, 0.8644], ["B", 0.7814, 0.8872, 0.7189], ["O", 0.0293, 0.5295, 0.8887], ["B", 0.0895, 0.1501, 0.6322]]}, "structure_after_r2scan": {"lattice_angstrom": [[9.567, 5.524, 0.0], [-9.567, 5.524, 0.0], [0.0, 0.0, 48.162]], "sites_fractional": [["Ga", 0.0037, 0.5109, 0.583], ["Ga", 0.1789, 0.8373, 0.5833], ["Ga", 0.0042, 0.0063, 0.5825], ["Ga", 0.1661, 0.3282, 0.5849], ["Ga", 0.3338, 0.6655, 0.5834], ["Ga", 0.337, 0.1673, 0.5826], ["Ga", 0.5009, 0.5012, 0.5754], ["Ga", 0.6703, 0.8334, 0.5798], ["Ga", 0.505, 0.002, 0.5822], ["Ga", 0.6702, 0.3444, 0.5828], ["Ga", 0.8409, 0.6658, 0.5843], ["Ga", 0.8324, 0.1663, 0.5834], ["N", 0.1725, 0.6698, 0.5686], ["N", 0.3414, 0.0052, 0.5684], ["N", 0.1727, 0.1683, 0.5685], ["N", 0.3312, 0.4971, 0.5695], ["N", 0.5012, 0.8332, 0.5694], ["N", 0.5012, 0.3345, 0.5684], ["N", 0.672, 0.6658, 0.5681], ["N", 0.8361, 0.003, 0.5683], ["N", 0.6677, 0.174, 0.5703], ["N", 0.8357, 0.5032, 0.568], ["N", 0.0057, 0.8353, 0.5717], ["N", 0.0012, 0.3376, 0.5718], ["Ga", 0.1672, 0.6672, 0.5288], ["Ga", 0.3343, 0.0007, 0.5286], ["Ga", 0.1678, 0.1671, 0.5288], ["Ga", 0.3307, 0.4992, 0.5284], ["Ga", 0.4991, 0.8332, 0.5288], ["Ga", 0.4999, 0.3314, 0.5279], ["Ga", 0.6691, 0.6676, 0.5277], ["Ga", 0.8346, 0.0013, 0.5284], ["Ga", 0.6668, 0.1679, 0.5292], ["Ga", 0.8337, 0.5007, 0.5284], ["Ga", 0.001, 0.8335, 0.5298], ["Ga", 0.0002, 0.3343, 0.53], ["N", 0.0, 0.5, 0.5154], ["N", 0.1667, 0.8333, 0.5154], ["N", 0.0, 0.0, 0.5154], ["N", 0.1667, 0.3333, 0.5154], ["N", 0.3333, 0.6667, 0.5154], ["N", 0.3333, 0.1667, 0.5154], ["N", 0.5, 0.5, 0.5154], ["N", 0.6667, 0.8333, 0.5154], ["N", 0.5, 0.0, 0.5154], ["N", 0.6667, 0.3333, 0.5154], ["N", 0.8333, 0.6667, 0.5154], ["N", 0.8333, 0.1667, 0.5154], ["Ga", 0.0, 0.5, 0.4747], ["Ga", 0.1667, 0.8333, 0.4747], ["Ga", 0.0, 0.0, 0.4747], ["Ga", 0.1667, 0.3333, 0.4747], ["Ga", 0.3333, 0.6667, 0.4747], ["Ga", 0.3333, 0.1667, 0.4747], ["Ga", 0.5, 0.5, 0.4747], ["Ga", 0.6667, 0.8333, 0.4747], ["Ga", 0.5, 0.0, 0.4747], ["Ga", 0.6667, 0.3333, 0.4747], ["Ga", 0.8333, 0.6667, 0.4747], ["Ga", 0.8333, 0.1667, 0.4747], ["N", 0.1667, 0.6667, 0.4614], ["N", 0.3333, 1.0, 0.4614], ["N", 0.1667, 0.1667, 0.4614], ["N", 0.3333, 0.5, 0.4614], ["N", 0.5, 0.8333, 0.4614], ["N", 0.5, 0.3333, 0.4614], ["N", 0.6667, 0.6667, 0.4614], ["N", 0.8333, 1.0, 0.4614], ["N", 0.6667, 0.1667, 0.4614], ["N", 0.8333, 0.5, 0.4614], ["N", 0.0, 0.8333, 0.4614], ["N", 1.0, 0.3333, 0.4614], ["Ga", 0.1667, 0.6667, 0.4208], ["Ga", 0.3333, 1.0, 0.4208], ["Ga", 0.1667, 0.1667, 0.4208], ["Ga", 0.3333, 0.5, 0.4208], ["Ga", 0.5, 0.8333, 0.4208], ["Ga", 0.5, 0.3333, 0.4208], ["Ga", 0.6667, 0.6667, 0.4208], ["Ga", 0.8333, 1.0, 0.4208], ["Ga", 0.6667, 0.1667, 0.4208], ["Ga", 0.8333, 0.5, 0.4208], ["Ga", 0.0, 0.8333, 0.4208], ["Ga", 1.0, 0.3333, 0.4208], ["N", 0.0, 0.5, 0.4075], ["N", 0.1667, 0.8333, 0.4075], ["N", 0.0, 0.0, 0.4075], ["N", 0.1667, 0.3333, 0.4075], ["N", 0.3333, 0.6667, 0.4075], ["N", 0.3333, 0.1667, 0.4075], ["N", 0.5, 0.5, 0.4075], ["N", 0.6667, 0.8333, 0.4075], ["N", 0.5, 0.0, 0.4075], ["N", 0.6667, 0.3333, 0.4075], ["N", 0.8333, 0.6667, 0.4075], ["N", 0.8333, 0.1667, 0.4075], ["Ga", 0.0, 0.5, 0.3669], ["Ga", 0.1667, 0.8333, 0.3669], ["Ga", 0.0, 0.0, 0.3669], ["Ga", 0.1667, 0.3333, 0.3669], ["Ga", 0.3333, 0.6667, 0.3669], ["Ga", 0.3333, 0.1667, 0.3669], ["Ga", 0.5, 0.5, 0.3669], ["Ga", 0.6667, 0.8333, 0.3669], ["Ga", 0.5, 0.0, 0.3669], ["Ga", 0.6667, 0.3333, 0.3669], ["Ga", 0.8333, 0.6667, 0.3669], ["Ga", 0.8333, 0.1667, 0.3669], ["N", 0.1667, 0.6667, 0.3536], ["N", 0.3333, 1.0, 0.3536], ["N", 0.1667, 0.1667, 0.3536], ["N", 0.3333, 0.5, 0.3536], ["N", 0.5, 0.8333, 0.3536], ["N", 0.5, 0.3333, 0.3536], ["N", 0.6667, 0.6667, 0.3536], ["N", 0.8333, 1.0, 0.3536], ["N", 0.6667, 0.1667, 0.3536], ["N", 0.8333, 0.5, 0.3536], ["N", 0.0, 0.8333, 0.3536], ["N", 1.0, 0.3333, 0.3536], ["H", 0.3333, 1.0, 0.3324], ["H", 0.1667, 0.1667, 0.3324], ["H", 0.3333, 0.5, 0.3324], ["H", 0.5, 0.8333, 0.3324], ["H", 0.6667, 0.6667, 0.3324], ["H", 0.6667, 0.1667, 0.3324], ["H", 0.8333, 0.5, 0.3324], ["H", 0.0, 0.8333, 0.3324], ["H", 1.0, 0.3333, 0.3324], ["Ga", 0.0043, 0.4952, 0.9997], ["Ga", 0.1568, 0.8256, 0.9991], ["Ga", 0.0009, 0.0011, 0.0006], ["Ga", 0.1617, 0.3264, 0.0017], ["Ga", 0.3321, 0.6699, 0.9996], ["Ga", 0.3337, 0.165, 0.0006], ["Ga", 0.4937, 0.4988, 0.0008], ["Ga", 0.6654, 0.8326, 0.9986], ["Ga", 0.4894, 0.9924, 0.9997], ["Ga", 0.6638, 0.3344, 0.0018], ["Ga", 0.8309, 0.6625, 0.001], ["Ga", 0.8281, 0.164, 0.9994], ["N", 0.1639, 0.6645, 0.0135], ["N", 0.3227, 0.9939, 0.013], ["N", 0.1693, 0.1664, 0.0143], ["N", 0.3269, 0.4986, 0.0126], ["N", 0.502, 0.8328, 0.014], ["N", 0.4994, 0.334, 0.0152], ["N", 0.6645, 0.6636, 0.0126], ["N", 0.8321, 0.9996, 0.0126], ["N", 0.6594, 0.1637, 0.0119], ["N", 0.836, 0.4972, 0.0129], ["N", 0.9931, 0.831, 0.0135], ["N", 0.9965, 0.3276, 0.0145], ["Ga", 0.1666, 0.6666, 0.0536], ["Ga", 0.3316, 0.999, 0.0535], ["Ga", 0.1675, 0.1668, 0.0543], ["Ga", 0.3323, 0.5002, 0.0536], ["Ga", 0.5007, 0.8333, 0.0538], ["Ga", 0.4996, 0.3334, 0.0547], ["Ga", 0.6664, 0.6668, 0.0535], ["Ga", 0.833, 0.9999, 0.0533], ["Ga", 0.6655, 0.1657, 0.0534], ["Ga", 0.8344, 0.4997, 0.0539], ["Ga", 0.9996, 0.8334, 0.0539], ["Ga", 0.9994, 0.3327, 0.0542], ["N", 0.0, 0.5, 0.0672], ["N", 0.1667, 0.8333, 0.0672], ["N", 0.0, 0.0, 0.0672], ["N", 0.1667, 0.3333, 0.0672], ["N", 0.3333, 0.6667, 0.0672], ["N", 0.3333, 0.1667, 0.0672], ["N", 0.5, 0.5, 0.0672], ["N", 0.6667, 0.8333, 0.0672], ["N", 0.5, 0.0, 0.0672], ["N", 0.6667, 0.3333, 0.0672], ["N", 0.8333, 0.6667, 0.0672], ["N", 0.8333, 0.1667, 0.0672], ["Ga", 0.0, 0.5, 0.1079], ["Ga", 0.1667, 0.8333, 0.1079], ["Ga", 0.0, 0.0, 0.1079], ["Ga", 0.1667, 0.3333, 0.1079], ["Ga", 0.3333, 0.6667, 0.1079], ["Ga", 0.3333, 0.1667, 0.1079], ["Ga", 0.5, 0.5, 0.1079], ["Ga", 0.6667, 0.8333, 0.1079], ["Ga", 0.5, 0.0, 0.1079], ["Ga", 0.6667, 0.3333, 0.1079], ["Ga", 0.8333, 0.6667, 0.1079], ["Ga", 0.8333, 0.1667, 0.1079], ["N", 0.1667, 0.6667, 0.1211], ["N", 0.3333, 1.0, 0.1211], ["N", 0.1667, 0.1667, 0.1211], ["N", 0.3333, 0.5, 0.1211], ["N", 0.5, 0.8333, 0.1211], ["N", 0.5, 0.3333, 0.1211], ["N", 0.6667, 0.6667, 0.1211], ["N", 0.8333, 1.0, 0.1211], ["N", 0.6667, 0.1667, 0.1211], ["N", 0.8333, 0.5, 0.1211], ["N", 0.0, 0.8333, 0.1211], ["N", 1.0, 0.3333, 0.1211], ["Ga", 0.1667, 0.6667, 0.1618], ["Ga", 0.3333, 1.0, 0.1618], ["Ga", 0.1667, 0.1667, 0.1618], ["Ga", 0.3333, 0.5, 0.1618], ["Ga", 0.5, 0.8333, 0.1618], ["Ga", 0.5, 0.3333, 0.1618], ["Ga", 0.6667, 0.6667, 0.1618], ["Ga", 0.8333, 1.0, 0.1618], ["Ga", 0.6667, 0.1667, 0.1618], ["Ga", 0.8333, 0.5, 0.1618], ["Ga", 0.0, 0.8333, 0.1618], ["Ga", 1.0, 0.3333, 0.1618], ["N", 0.0, 0.5, 0.1751], ["N", 0.1667, 0.8333, 0.1751], ["N", 0.0, 0.0, 0.1751], ["N", 0.1667, 0.3333, 0.1751], ["N", 0.3333, 0.6667, 0.1751], ["N", 0.3333, 0.1667, 0.1751], ["N", 0.5, 0.5, 0.1751], ["N", 0.6667, 0.8333, 0.1751], ["N", 0.5, 0.0, 0.1751], ["N", 0.6667, 0.3333, 0.1751], ["N", 0.8333, 0.6667, 0.1751], ["N", 0.8333, 0.1667, 0.1751], ["Ga", 0.0, 0.5, 0.2157], ["Ga", 0.1667, 0.8333, 0.2157], ["Ga", 0.0, 0.0, 0.2157], ["Ga", 0.1667, 0.3333, 0.2157], ["Ga", 0.3333, 0.6667, 0.2157], ["Ga", 0.3333, 0.1667, 0.2157], ["Ga", 0.5, 0.5, 0.2157], ["Ga", 0.6667, 0.8333, 0.2157], ["Ga", 0.5, 0.0, 0.2157], ["Ga", 0.6667, 0.3333, 0.2157], ["Ga", 0.8333, 0.6667, 0.2157], ["Ga", 0.8333, 0.1667, 0.2157], ["N", 0.1667, 0.6667, 0.229], ["N", 0.3333, 1.0, 0.229], ["N", 0.1667, 0.1667, 0.229], ["N", 0.3333, 0.5, 0.229], ["N", 0.5, 0.8333, 0.229], ["N", 0.5, 0.3333, 0.229], ["N", 0.6667, 0.6667, 0.229], ["N", 0.8333, 1.0, 0.229], ["N", 0.6667, 0.1667, 0.229], ["N", 0.8333, 0.5, 0.229], ["N", 0.0, 0.8333, 0.229], ["N", 1.0, 0.3333, 0.229], ["H", 0.3333, 1.0, 0.2502], ["H", 0.1667, 0.1667, 0.2502], ["H", 0.3333, 0.5, 0.2502], ["H", 0.5, 0.8333, 0.2502], ["H", 0.6667, 0.6667, 0.2502], ["H", 0.6667, 0.1667, 0.2502], ["H", 0.8333, 0.5, 0.2502], ["H", 0.0, 0.8333, 0.2502], ["H", 1.0, 0.3333, 0.2502], ["B", 0.4851, 0.3419, 0.9612], ["O", 0.6376, 0.379, 0.9624], ["O", 0.0314, 0.4444, 0.8441], ["O", 0.2681, 0.8664, 0.6169], ["Si", 0.4523, 0.0662, 0.783], ["B", 0.2713, 0.6654, 0.6421], ["O", 0.6848, 0.4959, 0.9204], ["O", 0.2244, 0.943, 0.8689], ["B", 0.0694, 0.4304, 0.7065], ["O", 0.5729, 0.561, 0.8862], ["B", 0.7024, 0.1459, 0.7573], ["O", 0.2477, 0.5676, 0.8697], ["B", 0.108, 0.5215, 0.8667], ["O", 0.6265, 0.0926, 0.852], ["O", 0.4899, 0.7128, 0.7547], ["O", 0.0091, 0.3064, 0.9166], ["O", 0.0835, 0.5559, 0.7137], ["O", 0.3303, 0.7017, 0.7208], ["O", 0.3543, 0.1649, 0.7343], ["O", 0.7863, 0.5657, 0.8763], ["B", 0.1191, 0.1614, 0.8583], ["B", 0.0856, 0.1422, 0.9494], ["B", 0.7241, 0.7147, 0.8154], ["B", 0.2566, 0.8462, 0.8785], ["Si", 0.9777, 0.0655, 0.7642], ["O", 0.0433, 0.8044, 0.75], ["O", 0.7667, 0.6639, 0.6223], ["O", 0.8324, 0.6168, 0.9606], ["O", 0.6976, 0.6173, 0.8357], ["O", 0.6597, 0.8202, 0.7194], ["O", 0.8418, 0.1896, 0.9616], ["O", 0.6866, 0.8234, 0.9616], ["O", 0.5692, 0.0504, 0.7649], ["O", 0.8722, 0.9398, 0.7439], ["O", 0.9842, 0.5976, 0.6145], ["B", 0.7714, 0.9317, 0.6711], ["O", 0.0534, 0.1092, 0.8332], ["O", 0.353, 0.6992, 0.9627], ["B", 0.9314, 0.0908, 0.8217], ["O", 0.9701, 0.6306, 0.9235], ["B", 0.5565, 0.511, 0.7584], ["O", 0.1719, 0.4261, 0.692], ["O", 0.1556, 0.2855, 0.6215], ["O", 0.0884, 0.8427, 0.8044], ["O", 0.9112, 0.0799, 0.7935], ["O", 0.1337, 0.1485, 0.6604], ["B", 0.3014, 0.0815, 0.8625], ["O", 0.4434, 0.2798, 0.6645], ["O", 0.9439, 0.3146, 0.7125], ["O", 0.8498, 0.986, 0.695], ["O", 0.3734, 0.6112, 0.8049], ["B", 0.0549, 0.4997, 0.8182], ["O", 0.6486, 0.6363, 0.7461], ["O", 0.3714, 0.4479, 0.6721], ["O", 0.1085, 0.2722, 0.9626], ["O", 0.7684, 0.2397, 0.8173], ["O", 0.7812, 0.2764, 0.7691], ["B", 0.0593, 0.2265, 0.9045], ["O", 0.4739, 0.4574, 0.9632], ["O", 0.5733, 0.5151, 0.6476], ["Si", 0.3872, 0.9233, 0.6404], ["O", 0.0678, 0.9071, 0.6634], ["B", 0.8064, 0.624, 0.8506], ["O", 0.5436, 0.9914, 0.623], ["O", 0.0685, 0.222, 0.8765], ["O", 0.3736, 0.1802, 0.6195], ["B", 0.7355, 0.7704, 0.6334], ["O", 0.2984, 0.9549, 0.7722], ["B", 0.3612, 0.6988, 0.8724], ["B", 0.5684, 0.6782, 0.8937], ["B", 0.4599, 0.4097, 0.6614], ["O", 0.1338, 0.5977, 0.6504], ["O", 0.619, 0.7248, 0.8037], ["B", 0.6013, 0.7249, 0.7399], ["O", 0.4643, 0.0435, 0.8154], ["O", 0.6964, 0.9875, 0.6597], ["O", 0.2741, 0.3013, 0.7115], ["B", 0.0295, 0.6209, 0.6416], ["B", 0.7209, 0.5013, 0.9466], ["O", 0.8597, 0.8042, 0.8076], ["B", 0.3662, 0.7028, 0.7476], ["B", 0.2759, 0.6406, 0.7951], ["O", 0.4786, 0.2221, 0.7769], ["O", 0.3878, 0.2079, 0.9638], ["O", 0.8274, 0.081, 0.8386], ["O", 0.5305, 0.3966, 0.7438], ["B", 0.6725, 0.52, 0.6303], ["O", 0.0129, 0.0321, 0.6195], ["O", 0.4405, 0.9488, 0.9639], ["O", 0.0931, 0.1465, 0.9211], ["Si", 0.9867, 0.3146, 0.9498], ["B", 0.7422, 0.1364, 0.8358], ["B", 0.6813, 0.5427, 0.8942], ["O", 0.7941, 0.1309, 0.6201], ["O", 0.4414, 0.1405, 0.8576], ["B", 0.9108, 0.2156, 0.7319], ["B", 0.2728, 0.179, 0.7147], ["B", 0.839, 0.3151, 0.7948], ["O", 0.402, 0.0549, 0.6575], ["O", 0.1877, 0.778, 0.9024], ["B", 0.0686, 0.6529, 0.904], ["O", 0.6766, 0.4138, 0.6183], ["O", 0.6595, 0.7548, 0.9146], ["B", 0.9987, 0.7788, 0.6758], ["B", 0.9645, 0.7816, 0.8173], ["O", 0.0845, 0.7663, 0.9642], ["O", 0.6738, 0.8201, 0.6171], ["O", 0.1848, 0.7988, 0.7138], ["O", 0.7695, 0.1186, 0.7365], ["B", 0.4355, 0.8327, 0.953], ["O", 0.3169, 0.6243, 0.62], ["Si", 0.137, 0.9139, 0.7738], ["O", 0.5261, 0.8496, 0.9317], ["O", 0.1729, 0.6238, 0.8128], ["B", 0.2002, 0.6851, 0.7154], ["O", 0.1818, 0.0586, 0.7009], ["O", 0.1116, 0.0474, 0.7708], ["O", 0.4851, 0.5015, 0.7822], ["O", 0.2734, 0.6821, 0.7684], ["O", 0.2403, 0.1622, 0.8634], ["O", 0.4872, 0.7186, 0.88], ["O", 0.7749, 0.8176, 0.6597], ["B", 0.2666, 0.3833, 0.6914], ["B", 0.6843, 0.0338, 0.6341], ["O", 0.0218, 0.4631, 0.9623], ["B", 0.4065, 0.1725, 0.6461], ["O", 0.961, 0.7672, 0.7034], ["B", 0.5104, 0.0915, 0.8418], ["B", 0.4918, 0.6158, 0.7956], ["B", 0.4517, 0.2612, 0.7518], ["O", 0.0482, 0.0271, 0.9638], ["B", 0.1232, 0.0375, 0.6751], ["B", 0.0613, 0.791, 0.7225], ["B", 0.9766, 0.6817, 0.949], ["B", 0.6242, 0.812, 0.9366], ["O", 0.0125, 0.2066, 0.7468], ["O", 0.9649, 0.4351, 0.7966], ["O", 0.965, 0.6629, 0.6604], ["O", 0.9398, 0.6954, 0.8399], ["O", 0.3619, 0.787, 0.6572], ["O", 0.3482, 0.8153, 0.8661], ["B", 0.7982, 0.9181, 0.7199], ["O", 0.0339, 0.5462, 0.8861], ["B", 0.099, 0.155, 0.6328]]}, "definitions": "The barrier for holes is the channel's valence edge less the insulator's, and that for electrons is the insulator's conduction edge less the channel's. By our own rule, the glass's valence edge passes over one filled level for every 20 anions, which in oxides usually puts it 0.2 to 0.7 eV under the highest, and with nitrogen can put it further. Its conduction edge passes over up to as many empty levels that are spread over fewer than ten atoms.", "run_times": ["r²SCAN and HSE06 on the channel's crystal (4 atoms): 11 s on 16 vCPUs (Intel Xeon).", "melt, quench and vibrations of the glass with PET-MAD, 6 runs (130 atoms): 2,673 to 3,858 s each on 4 vCPUs (AMD EPYC).", "r²SCAN relaxation of the glass in the DFT code, 6 runs (130 atoms): 301 to 851 s each on 16 vCPUs (AMD EPYC).", "levels of the glass in the DFT code, once with HSE06 and twice with dielectric-dependent PBE0, 6 runs (130 atoms): 257 to 444 s each on 16 vCPUs (AMD EPYC).", "melt and quench of the insulator on the channel with PET-MAD, 10 runs (312 atoms): 668 to 2,491 s each on 16 vCPUs (AMD EPYC, Intel Xeon).", "r²SCAN relaxation of the stack in the DFT code, 10 runs (402 atoms): 448 to 689 s each on 16 vCPUs (AMD EPYC, Intel Xeon)."]}